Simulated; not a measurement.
{"formula": "V5Pt4Ga", "space_group": "P4/mmm", "property": "Bader charges", "method": {"name": "r²SCAN, with Bader's analysis of the density", "program": "our DFT code", "known_error": "In our tests on over 100 crystals, our DFT code's and VASP's mean charges of an element differed by 0.01 e in the median, and by about 0.3 e at most, in perchlorates, where our DFT code's match a calculation with all the electrons."}, "notes": ["Sites are numbered by element in the order of the structure's list, and are given only where an element's atoms differ by 0.05 e or more.", "A Bader charge is not an oxidation state: in a salt it's usually smaller, and in an alloy it also counts how the atoms share the space.", "Our own script averages the atoms' charges, and gives any maximum of the density on a bond between two like atoms of a non-metal or metalloid to those atoms.", "Electrons between the atoms, as in an electride, count as an atom's unless the density has a maximum there.", "The values leave out spin–orbit coupling.", "The remaining notes are on the crystal's structure and ground state.", "r²SCAN can give a metal moments that are too large, or that the real one lacks, and can choose the wrong order.", "r²SCAN's large moments on V made several metals' volumes over 5% too large in our tests."], "values": {"mean_charges_e": {"V": 1.03, "Pt": -1.12, "Ga": -0.68}, "charges_of_unlike_sites_e": {"V1": 1.12, "V2": 1.13, "V3": 0.88}, "mean_basin_volumes_Å3": {"V": 10.3, "Pt": 18.6, "Ga": 16.6}}, "structure": {"cell": {"a": 2.711, "c": 19.384}, "sites": [["V", "1a", 0, 0, 0], ["V", "2g", 0, 0, 0.2], ["V", "2g", 0, 0, 0.4001], ["Pt", "2h", 0.5, 0.5, 0.0999], ["Pt", "2h", 0.5, 0.5, 0.2981], ["Ga", "1d", 0.5, 0.5, 0.5]], "relaxed_in": "r²SCAN", "starting_structure": "a calculated one from the Alexandria database"}, "ground_state": {"method": "r²SCAN", "program": "our DFT code", "energy_above_hull_meV_per_atom": 39, "magnetic_order": "antiferromagnetic"}, "run_times": {"this_property": ["Our DFT code, r²SCAN single point with Bader charges (20 atoms, 324 k-points, spin-polarised): 51 s on 16 vCPUs (AMD EPYC)."]}}